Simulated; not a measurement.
{"formula": "RbPdHBr6", "space_group": "P-1", "property": "effective masses", "method": {"name": "r²SCAN+rVV10 without spin–orbit coupling or phonons, as the bare bands' conductivity masses, averaged over each edge's carriers at 300 K", "program": "The DFT code and BoltzTraP2 26.3.1"}, "notes": ["A carrier's mass is the harmonic mean over directions.", "The distance to the next band is the least at one k-point, among the states within 0.1 eV of the edge.", "Values are capped at 50 mₑ. A heavier mass is only rough, and the interpolation's noise can make it far too light.", "Coordinates of k are in the reciprocal axes of the conventional cell."], "caution": "Some of these results are doubtful; see the notes after them.", "values": {"electron_mass_mₑ": 0.78, "electron_masses_by_direction_mₑ": {"at 8° from c": 0.34, "at 17° from the normal to the bc plane": 1.5, "at 16° from [1−10]": 4.3}, "electron_density_of_states_mass_mₑ": 1.6, "effective_density_of_conduction_states_at_300_K_per_cm3": 4.9e+19, "conduction_bottom_at": "zone-boundary point k = (0.5, −0.5, 0)", "distance_to_the_next_conduction_band_eV": 0.35, "hole_mass_mₑ": 1.7, "hole_masses_by_direction_mₑ": {"at 20° from [110]": 0.85, "at 9° from c": 1.8, "at 3° from [1−10]": "over 50"}, "hole_density_of_states_mass_mₑ": 4.5, "effective_density_of_valence_states_at_300_K_per_cm3": 2.4e+20, "valence_top_at": "near k = (0.19, −0.19, 0.48)", "distance_to_the_next_valence_band_eV": 0.25}, "structure": {"cell": {"a": 6.298, "b": 6.482, "c": 7.858, "alpha": 105.1, "beta": 107.61, "gamma": 109.35}, "sites": [["Rb", "1a", 0, 0, 0], ["Pd", "1g", 0, 0.5, 0.5], ["H", "1h", 0.5, 0.5, 0.5], ["Br", "2i", 0.0852, 0.5889, 0.2302], ["Br", "2i", 0.2744, 0.2983, 0.5295], ["Br", "2i", 0.3606, 0.8839, 0.7466]], "relaxed_in": "r²SCAN+rVV10", "starting_structure": "a calculated one from the Alexandria database"}, "ground_state": {"method": "r²SCAN+rVV10", "program": "dft", "energy_above_hull_meV_per_atom": 56, "magnetic_order": "none"}, "notes_on_the_results": {"notes": ["Holes, whose edge lies at a point near k = (0.19, −0.19, 0.48): 0.85 mₑ at 20° from [110], 1.76 at 9° from c and 65 at 3° from [1−10], with a harmonic mean of 1.71. Their density-of-states mass, with all bands and valleys, is 4.48 mₑ. At the edge's own wavevector, the next band lies 0.37 eV lower. Among the states within 0.1 eV of the edge, that vertical distance falls to about 0.25 eV.", "HSE06 puts the conduction bottom at zone-boundary point k = (0.5, 0, 0), so the electrons' masses may differ from these.", "The gap of these bands, 0.69 eV, is well under HSE06's with spin–orbit coupling, 1.36, so their edges may be other states than the real ones, or have other shapes.", "The remaining notes are on the crystal's structure and ground state.", "In our tests on compounds of Rh, Ir, Pd, Pt or Au with oxygen or a halogen, so narrow a gap in r²SCAN+rVV10 was typically 45 to 65% narrower than HSE06's, which may itself be too wide."], "on_the_method": {"known_error": "These bands' gap is far from HSE06's, which our tests don't cover, and a light band's mass can then be off by a factor of two or more."}}, "run_times": {"this_property": ["r²SCAN+rVV10 single point with band energies, 6 runs (9 atoms, 100 k-points): from 8 s (bands at 1 k-point) to 37 s (bands at 320 k-points) on 16 vCPUs (Intel Xeon), summing to 1.9 min.", "BoltzTraP2, band interpolation and Boltzmann transport (9 atoms, 5 bands, 644 irreducible k-points): 14 s on 4 vCPUs (Intel Xeon).", "Together these used 31 vCPU-minutes."]}}